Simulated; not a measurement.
{"formula": "CuSnF6", "space_group": "P-1", "property": "lattice thermal conductivity", "of": {"temperature_K": 600}, "method": {"name": "the phonons' Boltzmann equation with three-phonon, four-phonon and isotope scattering but none by spins, and wave-like tunnelling between branches, on forces from r²SCAN", "program": "The DFT code, phono3py 4.13 and FourPhonon 1.3, with our own scripts for the force constants", "known_error": "In our tests near 300 K, some in PBEsol, crystals that were too anharmonic for this method or had imaginary modes came out at 0.3 to 4 times the measured value."}, "notes": ["The forces are those of the antiferromagnetic state that was calculated, at 0 K. Heat that the spins carry is left out, and so is their scattering of phonons. That scattering would lower the lattice's part, above all where the spins are disordered. In our test at 300 K, MnF₂, MnO and MnTe, and NiO and Fe₂O₃ with a U, came out at 0.7 to 1.4 times their measured conductivities, but Cr₂O₃ at 3.4 times.", "An element's sites are numbered in the order in which the structure lists them.", "Wavevectors q are in the reciprocal axes of the conventional cell.", "The values leave out spin–orbit coupling.", "The remaining notes are on the crystal's structure and ground state.", "r²SCAN can choose the wrong magnetic order, or give one to a crystal that really has none."], "caution": "Some of these results are doubtful; see the notes after them.", "values": {"conductivity_W_per_m_K": null}, "structure": {"cell": {"a": 5.024, "b": 5.081, "c": 5.405, "alpha": 63.18, "beta": 89.67, "gamma": 62.09}, "sites": [["Cu", "1a", 0, 0, 0], ["Sn", "1f", 0.5, 0, 0.5], ["F", "2i", 0.1216, 0.1245, 0.2482], ["F", "2i", 0.2431, 0.1372, 0.7515], ["F", "2i", 0.4059, 0.4702, 0.2645]], "relaxed_in": "r²SCAN", "starting_structure": "a calculated one from the Materials Project"}, "ground_state": {"method": "r²SCAN", "program": "dft", "energy_above_hull_meV_per_atom": 0, "magnetic_order": "antiferromagnetic", "kind_of_order_is_decided_in_this_method": false}, "notes_on_the_results": {"notes": ["The conductivity isn't settled, since at 600 K the calculated widths of its phonons are on average 8.8% of their frequencies, and we trust this perturbation theory only up to 8%. The fitted force constants give no imaginary phonon.", "The solution itself came to 2.08 W/(m K), as a mean over directions. That and the figures below may be far off, and count as no values. In our tests, crystals that were too anharmonic mostly came out at 0.4 to 0.9 times their measured conductivities, but CuI at 4 times. The force constants were fitted to the forces in 86 randomly displaced supercells, with Born charges found by perturbation theory with PBEsol+U, on the crystal as relaxed in that, with a U of 7 eV on Cu.", "By direction, the solution came to 2.17 W/(m K) along a, 1.80 along b and 2.60 along c, and its principal values are 1.45, 2.17 and 2.62. The lowest lies 8° from the normal to a and c.", "The heat capacity is 3.00 MJ/(m³ K). In displacements as large as classical thermal motion's, the cubic forces are 28% of the harmonic ones. The strongest bonds set that figure, which says little of a loosely held atom. Over all the modes, most of which carry little heat, the phonons' widths are on average 8.8% of their frequencies. Four-phonon collisions make 21% of the scattering of those that carry the heat.", "Half of the heat is carried by phonons below 59 cm⁻¹, and nine tenths below 251, in a spectrum that reaches 645. Half is carried by free paths of over 4.9 nm, in modes that hold 2.4% of the heat capacity. Half is carried by phonons that are faster than 2.4 km/s, and half by those that live longer than 1.9 ps. These medians follow whichever modes still carry the heat, so more scattering can raise them.", "By frequency, in steps of 100 cm⁻¹ from zero, the shares of the heat are 78, 10, 4, 2, 2 and 4%, with 1% above 600. By branch, counted from the lowest at each wavevector, the first 6 carry 31, 27, 20, 2, 1 and 1%, and the other 18 together 17%.", "These are the 8 modes with the largest shares of the heat on this mesh of 1,331 wavevectors, each with its number of equivalent wavevectors, its frequency, speed and lifetime, and their joint share: branch 3 at q = (0, 0, 1/11), ×2, 29 cm⁻¹, 4.7 km/s, 11 ps, 1.6%; branch 3 at q = (0, 1/11, 1/11), ×2, 25 cm⁻¹, 4.6 km/s, 10 ps, 1.5%; branch 3 at q = (1/11, 0, 0), ×2, 22 cm⁻¹, 4.2 km/s, 10.0 ps, 1.2%; branch 3 at q = (1/11, 1/11, 0), ×2, 23 cm⁻¹, 3.4 km/s, 10 ps, 0.8%; branch 2 at q = (1/11, 1/11, 1/11), ×2, 17 cm⁻¹, 2.3 km/s, 23 ps, 0.8%; branch 2 at q = (1/11, 0, 0), ×2, 20 cm⁻¹, 3.3 km/s, 10 ps, 0.8%; branch 1 at q = (0, 1/11, 0), ×2, 11 cm⁻¹, 1.7 km/s, 36 ps, 0.7%; branch 1 at q = (1/11, 1/11, 0), ×2, 16 cm⁻¹, 3.1 km/s, 9.4 ps, 0.7%. The modes nearest Γ also stand for the longer waves that the mesh misses, so their shares, and those of the lowest frequencies, depend on the mesh. The four-phonon rates are sampled at random, so the lifetime and share of a mode that is scattered mostly that way can be far off.", "It would be 22% higher without four-phonon scattering, the same with one isotope of each element, and 1% lower by relaxation times, which treat every collision as resisting the flow. Tunnelling between modes gives 26% of it, or 0.54 W/(m K), which is left out of the shares of the heat above. Our own correction for the longest sound waves, which phono3py's mesh samples poorly, gives 6% of the conductivity. In grains of 100 nm, whose walls scatter every phonon, it is 1.94 W/(m K), or 93% as much. Of the heat in those grains, tunnelling aside, half is carried below 62 cm⁻¹ and nine tenths below 288, and the lowest three branches carry 76%. With the bulk crystal's tunnelling, the conductivity within such a grain is 2.03 W/(m K) along a, 1.69 along b and 2.41 along c. Tunnelling isn't calculated again for the mean values without four-phonon scattering, with one isotope of each element and in grains, but is held at 0.54 W/(m K).", "By the fitted force constants, the lowest optical mode at Γ is 107 cm⁻¹, with 100% of its kinetic energy on F (40% on F2 and 38% on F1); and the lowest mode of the waves that double the cell, at q = (0, 1/2, 0), is 46 cm⁻¹, moving the atoms mostly along c, with 45% of its kinetic energy on Sn, 30% on F (15% on F2 and 14% on F1) and 25% on Cu.", "At 600 K its phonons are strongly damped. Heat then also shifts their frequencies, which is left out, and can change the value by a third or more.", "A separate calculation of its harmonic spectrum, by frozen waves, found no imaginary mode at its own wavevectors.", "The remaining notes are on the crystal's structure and ground state.", "The crystal's relaxation began in space group R-3 with 8 atoms in the primitive cell, and didn't keep that symmetry.", "The magnetic order is undecided, since the lowest states are too close to rank with confidence.", "Without a U, the gap in r²SCAN of a compound with moments on an open d shell can be several times too narrow."]}, "run_times": {"this_property": ["Drawing of randomly displaced supercells: 2 s on 4 vCPUs (Intel Xeon).", "r²SCAN single point, 90 runs (spin-polarised): from 17 s (64 atoms, 2×2×2 k-mesh) to 98 s (80 atoms, 18 k-points) on 16 vCPUs, summing to 61 min.", "PBEsol+U single point, 4 runs (16 atoms, spin-polarised): from 6 s (24 k-points, light settings) to 23 s (48 k-points) on 4 vCPUs (AMD EPYC), summing to 66 s.", "PBEsol+U single point (16 atoms, 192 k-points, spin-polarised): 22 s on 16 vCPUs (AMD EPYC).", "PBEsol+U search for the lowest filling of the orbitals, 2 runs (16 atoms, 12 k-points, spin-polarised, light settings): 6 to 34 s each on 4 vCPUs (AMD EPYC).", "PBEsol+U relaxation (16 atoms, 48 k-points, spin-polarised, 7 steps): 13 s on 16 vCPUs (AMD EPYC).", "PBEsol+U single point with band energies, 2 runs (16 atoms, 192 k-points, spin-polarised): 14 s (bands at 44 k-points) and 31 s (bands at 133 k-points) on 16 vCPUs (AMD EPYC).", "PBEsol+U DFPT permittivity and Born charges with their ground state (16 atoms, 48 k-points, spin-polarised): 1.8 min on 16 vCPUs (AMD EPYC).", "phono3py and FourPhonon, phonon Boltzmann transport with three-phonon scattering and randomly sampled four-phonon processes, after a fit of force constants to given forces (8 atoms, 1,331 three-phonon q-points): 7.3 min on 16 vCPUs (Intel Xeon).", "Together these used 19 vCPU-hours."]}}